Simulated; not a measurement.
{"formula": "Sr5Mo2N7", "space_group": "P-1", "property": "point defect", "of": {"defect": "Mo vacancy", "site": ["Mo", "2i", 0.3802, 0.785, 0.4134]}, "method": {"name": "HSE06 supercell at one k-point, with the atoms held where r²SCAN left them after a search in PBEsol, and corrected for its size", "program": "VASP 6.6.1, with our DFT code for the band gap and the permittivities, and pydefect 0.10.1 for the correction"}, "notes": ["Each charge's spin was chosen at a k-point that splits degenerate levels, and in PBEsol unless another came close there, so a higher one may be the true one. Only the nearest neighbours are listed, so longer bonds may be left out.", "The remaining notes are on the crystal's structure and ground state.", "The gap in r²SCAN is typically 20 to 30% too narrow, by our tests."], "caution": "Some of these results are doubtful; see the notes after them.", "structure": {"cell": {"a": 6.453, "b": 9.26, "c": 9.316, "alpha": 64.71, "beta": 83.38, "gamma": 89.38}, "sites": [["Sr", "2i", 0.0959, 0.2087, 0.4241], ["Sr", "2i", 0.2057, 0.4158, 0.6483], ["Sr", "2i", 0.237, 0.0115, 0.0595], ["Sr", "2i", 0.3473, 0.5904, 0.1746], ["Sr", "2i", 0.3972, 0.845, 0.7383], ["Mo", "2i", 0.0783, 0.3563, 0.0252], ["Mo", "2i", 0.3802, 0.785, 0.4134], ["N", "2i", 0.0318, 0.5518, 0.8234], ["N", "2i", 0.0892, 0.8082, 0.9645], ["N", "2i", 0.15, 0.6729, 0.3989], ["N", "2i", 0.2694, 0.9491, 0.4584], ["N", "2i", 0.3476, 0.2991, 0.0514], ["N", "2i", 0.451, 0.1359, 0.783], ["N", "2i", 0.4672, 0.3465, 0.4223]], "relaxed_in": "r²SCAN", "starting_structure": "a measured one from the Crystallography Open Database"}, "values": {"host_band_gap_eV": 2.09, "stable_charges": null, "transition_levels": [{"charges": "+3/+2", "above_valence_band_eV": null, "below_conduction_band_eV": null}, {"charges": "+2/0", "above_valence_band_eV": null, "below_conduction_band_eV": null}, {"charges": "0/-1", "above_valence_band_eV": 1.42, "below_conduction_band_eV": 0.67}, {"charges": "-1/-3", "above_valence_band_eV": null, "below_conduction_band_eV": null}]}, "ground_state": {"method": "r²SCAN", "program": "our DFT code", "energy_above_hull_meV_per_atom": 0, "magnetic_order": "none"}, "notes_on_the_results": {"notes": ["Charges from +4 to −4 were calculated, in a supercell of 56 atoms whose images lie 9.9 Å apart. There, at one mean-value k-point, away from Γ, VASP relaxed 39 defect structures with PBEsol, and then, with r²SCAN, the best at each charge that the defect held. A relaxation stops, often at its first step in the second functional, once it is predicted to gain under 4 meV more in the first or 8 meV in the second, and that gain is counted. One that runs out of steps may have up to 50 meV left. The size correction (after Kumagai and Oba) uses a static permittivity of 12.0 to 18.0 by axis. Of two sites it is on the one that is lowest at a charge of 0, by 1.69 eV in PBEsol. Its other charges were started only there, and on another site its levels may differ.", "VASP then ran HSE06 on eight of the defect's structures and on the perfect cell, with the atoms held. Those are the states that were stable in r²SCAN or might become so, and the hybrid hasn't tested any other charge. The valence-band top is the perfect cell's highest level, moved by r²SCAN's step from its k-point to the true top, and the gap of 2.1 eV is HSE06's by our DFT code.", "The study in r²SCAN has these doubts. At a charge of +2, but for the move of the valence-band top to HSE06's, holes are bound hardly more deeply than in the perfect crystal, if at all, and may lie on the host. So that charge isn't counted. The closed shell at a charge of −2 came out unstable beside a stable open one, from whose structure it wasn't started. So a lower form or spin of it may have been missed, and its energy and levels aren't settled. That charge may be the lowest in mid-gap, so the energy there isn't settled. Two or more of the vacancy's holes can bond the anions around it in many ways, and the search began from few of those. In our tests on cations' vacancies a wider one lowered some states by over 1 eV, and changed the stable charges of 25 of 38, mostly by adding a positive one low in the gap. So at the charges that hold that many holes the energy may be too high, and a stable charge or a level may be missing or wrong. A separate search, for the crystal's doping limits, found this defect lower, with a formation energy at the valence-band top of 3.14 eV at a charge of +2, 3.90 eV at +1, 8.81 eV at −3 and 10.48 eV at −4, though perhaps on another site. So a stable charge or a level may be missing or wrong here. Whether a charge more positive than 0 is stable isn't known, since that turns on an energy that this method can't give. The hybrid ran only on its structures, so a level beside a charge of +2 and −2 isn't settled here either.", "As the Fermi level rises through the gap, the defect's charge seems to go from +3 to +2, then 0, then −1, then −3. (+3/+2) isn't settled, and came out 0.17 eV above the valence-band top and 1.91 eV below the conduction-band bottom. (+2/0) isn't settled, and came out 0.76 eV above the valence-band top and 1.32 eV below the conduction-band bottom. It takes more than one electron at once, but there the charge +1 lies 0.08 eV higher, so near that a negative U isn't shown. (0/−1) lies 1.42 eV above the valence-band top and 0.67 eV below the conduction-band bottom. (−1/−3) isn't settled, and came out 1.56 eV above the valence-band top and 0.53 eV below the conduction-band bottom. It takes more than one electron at once (negative U), and there the charge −2 lies 0.21 eV higher.", "Counting from the valence-band top, the study from r²SCAN's energies, in the same gap, has (+3/+2) at 0.19 eV; (+2/0) at 0.75 eV; (0/−1) at 1.40 eV; (−1/−3) at 1.42 eV. Not all of that study's levels are settled.", "At a charge of 0, one N atom nearby moves 1.9 Å, into the empty site, and then has 2 N at 1.34 Å. At a charge of −1, with one unpaired electron and 48% of the atoms' spin on three Sr, one N atom nearby moves 2.1 Å, into the empty site, and then has 2 N at 1.33 to 1.36 Å. At a charge of +2, with four unpaired electrons and 86% of the atoms' spin on four N, one N atom nearby moves 2.2 Å, and then has 1 N at 1.25 Å, and 4 atoms have between them formed 2 N–N bonds of 1.25 to 1.29 Å. At a charge of −3, with one unpaired electron and 87% of the atoms' spin on two N, one Sr atom nearby moves 1.3 Å towards the site, and then has 4 N at 2.40 to 2.73 Å, while one other Sr atom moves 1.1 Å towards the site, and two N have formed a bond of 1.36 Å. At a charge of +3, with three unpaired electrons and 88% of the atoms' spin on four N, one N atom nearby moves 2.2 Å, and then has 1 N at 1.22 Å, while one other N atom moves 1.2 Å, and 4 atoms have between them formed 2 N–N bonds of 1.22 to 1.25 Å.", "At a charge of +3, HSE06 leaves a force of 2.0 eV/Å, net of any in the perfect cell, on an atom, so that state might gain up to some tenths of an eV by relaxing.", "That near the valence-band top, and at so high a charge, (+3/+2) may not lie in the gap at all, given the error of the correction for the cell's size.", "In r²SCAN another spin lay about as low at a charge of +3 and +2. The hybrid wasn't run with that spin, so such a charge may be more stable than it seems here."], "on_the_method": {"known_error": "This sort of defect wasn't checked systematically, but donors' levels deeper than 0.1 eV were 0.3 eV from measured ones on average, and anion vacancies' 0.5 eV."}}, "run_times": {"this_property": ["Our DFT code, r²SCAN single point (28 atoms, 24 k-points): 8 s on 16 vCPUs (AMD EPYC).", "Our DFT code, HSE06 single point with band energies (28 atoms, 36 k-points, bands at 2 k-points): 4.9 min on 32 vCPUs (AMD EPYC).", "Our DFT code, r²SCAN single point with band energies (28 atoms, 48 k-points, bands at 4 k-points): 15 s on 16 vCPUs (AMD EPYC).", "Our DFT code, r²SCAN DFPT Γ-point phonons, permittivity and Born charges with their ground state (28 atoms, 48 k-points, further k-points of its own for the field's response): 3.7 min on 16 vCPUs (AMD EPYC).", "pydefect, finite-size charge corrections, 50 runs: 2 to 3 s each on 4 vCPUs (AMD EPYC), summing to 1.7 min.", "Its runs, timed or not, include those on the perfect crystal, and the semilocal search for the defect's structures."]}}